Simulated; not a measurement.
{"formula": "Cs3KS4", "space_group": "Immm", "property": "orbital make-up of the electronic states", "method": {"name": "r²SCAN+rVV10, with Löwdin's projections of the states", "program": "our DFT code", "known_error": "In our tests on 61 crystals, our DFT code and VASP agreed within 0.05 eV on a centre and 1 point on a share nine times in ten, but another choice of orbitals often changes a share by 10 to 60% of itself, and typically moves a centre by 0.1 eV, or by 0.3 for an early metal's d and 0.7 for a metal's p."}, "notes": ["Our DFT code projects the states on free atoms' orbitals, made orthogonal by Löwdin's method, and our own script averages over energy, so counts and shares are approximate.", "A shell's centre is the mean energy of the middle 80% of its filled states, over all its element's atoms, and its marks are the means around their 10% and 90% points. Its count includes its share of the bonds, so a formally empty shell has one too.", "Energies are from the valence-band top, and states are counted down to −17 eV. A shell may have gaps between its marks, so its centre is a mean and needn't be a level. Weight in a distant band can pull a mark far out, and the centre too.", "The shares of the highest filled and the lowest empty state are means over any states that are degenerate with them. Those within 0.3 eV can differ, since a flatter band nearby can outweigh that state.", "The empty d shell of Cs isn't projected on, so the other atoms' shares take in part of that weight.", "These states are calculated without spin–orbit coupling, which would split Cs 5p.", "The remaining notes are on the crystal's structure and ground state.", "The gap in r²SCAN+rVV10 is typically 20 to 30% too narrow, by our tests."], "caution": "Some of these results are doubtful; see the notes after them.", "structure": {"cell": {"a": 5.083, "b": 6.14, "c": 18.793}, "sites": [["Cs", "2a", 0, 0, 0], ["Cs", "4j", 0.5, 0, 0.298], ["K", "2c", 0.5, 0.5, 0], ["S", "8l", 0, 0.3281, 0.3774]], "relaxed_in": "r²SCAN+rVV10", "starting_structure": "a calculated one from the Alexandria database"}, "values": {"filled_shells": {"Cs 5p": {"electrons_per_atom": 6.0, "centre_eV": -8.5, "lower_mark_eV": -8.7, "upper_mark_eV": -8.3}, "K 3p": {"electrons_per_atom": 6.0, "centre_eV": -14.33, "lower_mark_eV": -14.5, "upper_mark_eV": -14.0}, "S 3p": {"electrons_per_atom": 4.9, "centre_eV": -2.09, "lower_mark_eV": -5.3, "upper_mark_eV": -0.2}}, "shares_within_0.3_eV_of_the_valence_band_top_percent": {"S 3p": 94, "the rest": 6}, "shares_within_0.3_eV_of_the_conduction_band_bottom_percent": {"S 3p": 36, "the rest": 64}, "shares_of_the_highest_filled_state_percent": {"S 3p": 96, "the rest": 4}, "shares_of_the_lowest_empty_state_percent": {"S 3p": 42, "the rest": 58}}, "ground_state": {"method": "r²SCAN+rVV10", "program": "our DFT code", "energy_above_hull_meV_per_atom": 59, "magnetic_order": "none"}, "notes_on_the_results": {"notes": ["The highest energy at which Cs 5p holds most of the states is −8.17 eV, and the next band begins 3.75 eV above that. The highest energy at which K 3p holds most of the states is −13.87 eV, and the next band begins 3.30 eV above that.", "The rest of the states lies in shells that aren't named, such as most elements' outer s, or in no orbital, as between the atoms. At the conduction-band bottom it is so large that the named shells are a poor description. Most metals' empty p shells aren't projected on, so their neighbours' counts and shares take in part of that weight."]}, "run_times": {"this_property": ["Our DFT code, r²SCAN+rVV10 single point with density of states (8 atoms, 5×5×5 k-mesh, 12×12×12 k-mesh for the density of states): 35 s on 16 vCPUs (Intel Xeon)."]}}